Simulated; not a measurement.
{"formula": "CuOsF6", "space_group": "P-1", "property": "electric field gradients and quadrupole couplings", "method": {"name": "r²SCAN+U (U = 3 eV on Cu)", "program": "dft", "known_error": "These runs use the DFT code's usual PAW data, as the ground state did."}, "notes": ["The gradients are for atoms at rest. Vzz is the tensor's principal value of largest size. A coupling is the size of eQVzz/h, for the isotope's tabulated quadrupole moment Q (Stone, IAEA, INDC(NDS)-0833, 2021). A site's number counts its element's sites in the structure's order.", "Spin–orbit coupling is left out, which can move the gradients at and beside Os. In our tests it moved some heavy elements' by next to nothing, and Bi's in Bi₂Se₃ by over half.", "We haven't compared a gradient at Os with measurement, so the known error doesn't cover it.", "The gradients are those of the magnetic state, whose order, uneven filling of the orbitals or slight distortion can give a site a gradient or an asymmetry that the structure's symmetry forbids. Where it makes a site's atoms differ, the largest is given. An NQR line leaves out the hyperfine field of that order, which would split it.", "The gradient at Os depends on how its open d shell is filled, which spin–orbit coupling, left out here, can change. In our tests on four salts of Fe with nearly degenerate d orbitals, the splittings were mostly 1.6 to 3 times too large.", "The remaining notes are on the crystal's structure and ground state.", "The magnetic orders were compared without spin–orbit coupling, which is strong on Os, and can change which is lowest.", "r²SCAN+U can choose the wrong magnetic order, or give one to a crystal that really has none.", "With a U, an order of the d orbitals can distort a crystal far more than it really does."], "caution": "The crystal's structure or ground state is in some doubt; see the notes after the results.", "values": {"sites": {"Cu": {"Vzz_1e21_V_per_m2": -19.6, "asymmetry": 0.46, "isotope": "63Cu", "quadrupole_coupling_size_MHz": 104, "highest_NQR_line_MHz": 53.9}, "Os": {"Vzz_1e21_V_per_m2": 21.1, "asymmetry": 0.06, "Vzz_axis": "at 19° to its shortest bond (to F)", "isotope": "189Os", "quadrupole_coupling_size_MHz": 440, "highest_NQR_line_MHz": 220}, "F1": {"Vzz_1e21_V_per_m2": 15.7, "asymmetry": 0.23}, "F2": {"Vzz_1e21_V_per_m2": 15.9, "asymmetry": 0.48}, "F3": {"Vzz_1e21_V_per_m2": 13.5, "asymmetry": 0.13}}}, "structure": {"cell": {"a": 4.915, "b": 4.983, "c": 5.343, "alpha": 115.26, "beta": 90.26, "gamma": 118.19}, "sites": [["Cu", "1a", 0, 0, 0], ["Os", "1f", 0.5, 0, 0.5], ["F", "2i", 0.108, 0.8662, 0.2606], ["F", "2i", 0.2568, 0.8535, 0.7542], ["F", "2i", 0.4198, 0.5454, 0.2665]], "relaxed_in": "r²SCAN+U (U = 3 eV on Cu)", "starting_structure": "a calculated one, made by putting other elements into a structure from the Materials Project or the Crystallography Open Database and relaxing it with the learned potential PET-OMat"}, "ground_state": {"method": "r²SCAN+U", "program": "dft", "energy_above_hull_meV_per_atom": 24, "magnetic_order": "antiferromagnetic", "kind_of_order_is_decided_in_this_method": false}, "notes_on_the_results": {"notes": ["By Löwdin's projections in the DFT code, Os's d orbitals hold 5.61 electrons, and dxy + dx²−y² − (dxz + dyz)/2 − dz² is +0.54, with z along the axis of Vzz. These counts move charge from anions to cations, so they compare only between sites with like neighbours, and to about 0.03 electron. A positive imbalance makes Vzz more positive, but uneven p orbitals, which aren't counted, often outweigh it.", "The remaining notes are on the crystal's structure and ground state.", "The crystal's relaxation began in space group R-3 with 8 atoms in the primitive cell, and didn't keep that symmetry.", "The magnetic order is undecided, since the lowest states are too close to rank with confidence.", "The gap depends on the order: in r²SCAN+U and on the same k-points, another state, with a net moment of 3.0 μB per formula unit, has no gap.", "The electrons with a U may settle in several states, and this is the lowest that a search found in this cell.", "The crystal has moments on Os, which has no U, and in our tests on such compounds the gap in r²SCAN+U was typically a third of HSE06's."]}, "run_times": {"this_property": ["r²SCAN+U single point with electric field gradients (16 atoms, 576 k-points, spin-polarised): 95 s on 16 vCPUs (Intel Xeon).", "r²SCAN+U single point (16 atoms, 576 k-points, spin-polarised): 1.7 min on 16 vCPUs (AMD EPYC).", "Together these used 53 vCPU-minutes."]}}